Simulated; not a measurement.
{"formula": "K6H2ClF3", "space_group": "C2/m", "property": "Bader charges", "method": {"name": "r²SCAN, with Bader's analysis of the density", "program": "our DFT code", "known_error": "In our tests on over 100 crystals, our DFT code's and VASP's mean charges of an element differed by 0.01 e in the median, and by about 0.3 e at most, in perchlorates, where our DFT code's match a calculation with all the electrons."}, "notes": ["A Bader charge is not an oxidation state: in a salt it's usually smaller, and in an alloy it also counts how the atoms share the space.", "Our own script averages the atoms' charges, and gives any maximum of the density on a bond between two like atoms of a non-metal or metalloid to those atoms.", "The remaining notes are on the crystal's structure and ground state.", "The gap in r²SCAN is typically 20 to 30% too narrow, by our tests."], "values": {"mean_charges_e": {"K": 0.84, "H": -0.78, "Cl": -0.83, "F": -0.88}, "mean_basin_volumes_Å3": {"K": 21.5, "H": 21.5, "Cl": 34.4, "F": 19.5}}, "structure": {"cell": {"a": 17.314, "b": 3.959, "c": 7.952, "beta": 103.48}, "sites": [["K", "4i", 0.1646, 0, 0.5896], ["K", "4i", 0.1768, 0, 0.0806], ["K", "4i", 0.4955, 0, 0.2786], ["H", "4i", 0.3316, 0, 0.6622], ["Cl", "2a", 0, 0, 0], ["F", "2c", 0, 0, 0.5], ["F", "4i", 0.3331, 0, 0.1712]], "relaxed_in": "r²SCAN", "starting_structure": "a calculated one from the Alexandria database"}, "ground_state": {"method": "r²SCAN", "program": "our DFT code", "energy_above_hull_meV_per_atom": 29, "magnetic_order": "none"}, "run_times": {"this_property": ["Our DFT code, r²SCAN single point with Bader charges (12 atoms, 160 k-points): 27 s on 4 vCPUs (Intel Xeon)."]}}